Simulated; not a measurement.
{"material": "amorphous SiO₂/largely crystalline HfO₂ with an oxide layer of 75% Sr and 25% Ta", "family": "dipole layers between amorphous silica and largely crystalline hafnia", "design": {"dopant": "Sr", "codopant": "Ta", "share": 25}, "added_cations_1e14_per_cm2": {"Sr": 5.44, "Ta": 1.81}, "method": "Learned potentials made this structure. NEP89 quenched the two films, and PET-MAD relaxed them, and then, with every mass set to 25 u, melted the middle of the stack at 5000 K, held it at 3200 K for 4.5 ps, cooled it to 1400 K in 9 ps and then to 100 K, and relaxed it. r²SCAN at 500 eV (PAW, Γ point, dipole correction) then relaxed it for up to 12 steps, towards 0.12 eV/Å. Atoms tagged 0 stayed where the potentials put them, and those tagged 2 moved as one body. The undoped stacks' and crystalline oxides' values were calculated beforehand in the DFT code, with the same PAW files. A threshold shift is the vacuum step of a blank, which is the same stack with a layer of HfO₂, less this stack's.", "check_against_measurements": "This method missed its check: for six elements, differences between mean shifts were 0.32 V off, where 0.25 was allowed and predicting no change gives 0.44. That supports a large change's direction, and not its size. The other quantities are unchecked. Measured with Sr alone, in other stacks: the most negative of five caps of unknown dose (Kirsch et al., Applied Physics Letters, 2008), whose shifts were 0.25 to 0.6 V in size (Sivasubramani et al., VLSI Symposium 2007).", "limits": "There is no silicon channel, gate metal or fixed charge, and the layer was put at the interface by hand. The potentials have no explicit long-range electrostatics. PET-MAD's energies favour large dipoles more than r²SCAN's do, so it probably exaggerates differences between layers. The slab's free faces can set its gap. The melt's height is fixed by an assumed volume for each oxide, which the added thickness mostly repeats.", "note": "This is one small glass. Its step scatters from glass to glass by 0.6 to 1.2 V, depending on the layer, so only the mean of many is a prediction. A state's shares are as the DFT code divides it among the atoms, and another division would give other shares.", "zero_of_the_shifts": "The blank only adds HfO₂ to HfO₂, which should shift nothing, yet its vacuum step lies 0.26 ± 0.05 V from that of the stack with no layer, for an unknown cause. So the zero of these shifts is unsure by about that much, and those from the blank were mostly more negative than the measured ones.", "threshold_shift_of_all_cells_V": {"mean": -0.908, "standard_error": 0.078, "cells": 128, "mean_from_the_stack_with_no_layer": -0.643}, "r2SCAN": {"vacuum_step_hafnia_less_silica_eV": -0.207, "slab_gap_eV": 4.25, "highest_filled_state_shares": {"O": 0.95, "Si": 0.0, "Hf": 0.04, "Ta": 0.0, "Sr": 0.01}, "lowest_empty_state_shares": {"O": 0.71, "Si": 0.23, "Hf": 0.01, "Ta": 0.0, "Sr": 0.05}, "threshold_shift_V": -1.377, "largest_force_left_eV_per_angstrom": 0.045, "dopants": {"Sr": {"effective_coordination_number": 4.98, "oxygen_bond_angstrom": 2.459, "share_of_its_oxygens_on_Si": 0.29, "share_of_its_oxygens_on_Hf": 0.61}, "Ta": {"effective_coordination_number": 4.54, "oxygen_bond_angstrom": 1.901, "share_of_its_oxygens_on_Si": 0.0, "share_of_its_oxygens_on_Hf": 0.7}}, "Si_O_Si_bridges": 46, "oxygens_on_one_Si": 4, "O_O_bonds": 0}, "structure_from_the_learned_potentials": {"cell_angstrom": [10.5, 10.5, 29.0], "elements": "O O Si O O O O Si O O O Si O O O Si O Si Si O O O O O O O Si O Si Si O O O Si O O Si O Si O Si O O O O Si O O Si O Si O O O O Si O O Si O O Si Si O O Si Si O Si Si O O O Hf O Hf O Hf Hf Hf Hf Hf O O O O O Hf O O O O O O O Hf O Hf O Hf O Hf O O Hf O Hf O Hf O O O Hf O O O O Hf O O O O O Hf O Hf Hf O O O Hf O Hf O O O O Hf O Hf O O O O O O O Ta O O O O Sr O Sr Sr Sr Sr O Sr O Ta O", "tags": "0111011001111001111101001101100101010000011001100000110001111011000011011112221212222212111212112221222111221211112221221212112112111111222221211111111111111111111", "positions_angstrom": [[8.967, 6.445, 8.135], [0.508, 2.971, 16.1], [1.323, 4.419, 11.894], [5.038, 6.722, 9.726], [9.405, 0.626, 8.021], [2.459, 7.1, 18.122], [9.145, 4.76, 10.169], [9.169, 3.607, 6.266], [5.308, 5.463, 5.307], [2.425, 3.737, 12.946], [8.097, 8.316, 12.741], [7.567, 7.073, 11.842], [1.305, 5.987, 11.915], [7.286, 8.563, 7.899], [1.901, 3.538, 7.548], [0.727, 0.235, 12.185], [8.404, 0.645, 10.302], [2.035, 4.353, 8.96], [9.656, 0.018, 9.509], [2.797, 9.462, 9.632], [4.008, 9.13, 7.388], [3.631, 4.686, 9.041], [6.119, 5.39, 7.74], [0.86, 5.498, 8.808], [4.318, 10.46, 11.417], [7.472, 0.598, 12.678], [3.455, 10.267, 8.383], [8.061, 3.002, 11.849], [3.178, 9.309, 11.202], [6.698, 5.622, 6.188], [3.082, 10.198, 5.226], [9.916, 9.99, 12.871], [2.336, 0.606, 7.559], [8.342, 9.841, 13.325], [7.866, 4.524, 5.841], [1.202, 1.36, 13.195], [9.377, 0.523, 6.394], [7.292, 7.122, 5.832], [1.704, 3.716, 5.945], [3.676, 7.601, 5.092], [1.979, 0.696, 5.965], [1.848, 9.521, 12.115], [0.379, 6.81, 19.907], [3.804, 6.419, 7.272], [4.608, 0.813, 8.906], [3.965, 3.636, 12.32], [6.187, 1.778, 10.658], [8.884, 2.026, 5.942], [8.414, 7.812, 8.809], [9.402, 3.874, 7.851], [4.685, 5.792, 8.463], [0.396, 0.261, 5.817], [1.599, 3.727, 10.403], [4.181, 5.138, 11.682], [2.661, 4.949, 5.382], [9.754, 5.168, 8.756], [0.123, 4.007, 5.584], [10.337, 3.902, 12.416], [7.58, 1.508, 11.337], [4.998, 3.308, 13.458], [7.807, 7.35, 10.272], [7.172, 8.71, 6.265], [8.986, 4.352, 11.686], [3.86, 2.53, 11.093], [8.358, 9.813, 5.896], [4.127, 9.036, 5.771], [3.829, 6.07, 5.689], [2.122, 2.226, 5.389], [4.67, 6.611, 11.305], [4.683, 1.276, 10.505], [5.762, 9.239, 5.599], [9.563, 8.899, 9.267], [2.128, 4.489, 18.213], [7.226, 2.997, 18.256], [9.806, 6.548, 15.387], [3.85, 9.366, 22.373], [0.348, 5.485, 23.853], [2.097, 1.529, 23.476], [3.986, 8.269, 18.624], [7.345, 4.122, 22.383], [5.617, 5.629, 19.81], [2.098, 6.782, 23.481], [9.088, 5.532, 21.901], [7.35, 7.93, 23.908], [9.086, 0.281, 21.89], [0.348, 7.927, 23.904], [7.286, 1.647, 19.825], [0.347, 4.119, 22.378], [7.141, 5.103, 15.585], [3.843, 1.638, 19.962], [7.366, 9.614, 20.275], [5.601, 8.251, 22.092], [5.543, 4.343, 18.136], [2.097, 5.531, 21.898], [1.728, 1.979, 18.656], [3.747, 3.065, 18.395], [7.345, 2.677, 23.906], [7.347, 9.368, 22.373], [9.094, 3.005, 22.089], [9.138, 5.71, 19.794], [9.097, 8.252, 22.089], [0.346, 9.367, 22.375], [7.342, 0.235, 23.847], [2.551, 9.797, 18.01], [7.315, 8.267, 18.579], [0.192, 4.247, 20.109], [9.093, 1.531, 23.475], [5.596, 3.005, 22.092], [2.218, 0.4, 19.749], [5.599, 5.534, 21.9], [3.849, 9.601, 20.241], [8.77, 9.765, 18.11], [0.387, 3.39, 18.094], [9.424, 1.987, 18.526], [3.849, 0.232, 23.846], [2.099, 3.002, 22.086], [0.348, 2.675, 23.899], [8.968, 0.413, 19.746], [5.595, 0.282, 21.888], [3.848, 7.926, 23.904], [7.366, 4.331, 20.151], [2.098, 8.252, 22.089], [8.969, 7.03, 18.189], [5.599, 6.781, 23.486], [5.584, 7.016, 18.294], [2.06, 2.076, 15.101], [5.596, 1.528, 23.476], [5.706, 9.624, 18.337], [3.873, 4.336, 20.187], [0.34, 0.234, 23.846], [5.576, 0.55, 19.766], [8.942, 4.581, 17.865], [2.158, 5.841, 19.736], [4.267, 8.55, 16.424], [1.295, 0.478, 16.037], [0.356, 10.041, 20.094], [7.344, 5.485, 23.863], [9.096, 6.782, 23.485], [3.844, 2.674, 23.906], [3.848, 4.118, 22.38], [2.095, 0.279, 21.893], [5.455, 1.802, 18.101], [3.848, 5.484, 23.855], [3.917, 6.882, 20.169], [7.359, 6.875, 20.075], [3.361, 2.834, 16.396], [6.008, 6.896, 12.181], [8.424, 6.147, 16.458], [7.264, 7.649, 16.496], [3.681, 7.842, 11.632], [3.617, 0.435, 14.935], [8.054, 10.004, 14.861], [9.468, 0.862, 16.264], [8.306, 5.681, 12.376], [5.051, 6.188, 16.107], [0.417, 8.311, 17.953], [5.922, 0.156, 16.115], [7.115, 3.196, 14.29], [1.706, 8.363, 15.186], [0.396, 7.487, 13.421], [7.461, 2.201, 16.44], [2.737, 9.63, 15.957], [0.363, 0.436, 10.556]]}, "structure_after_r2SCAN": {"cell_angstrom": [10.5, 10.5, 29.0], "elements": "O O Si O O O O Si O O O Si O O O Si O Si Si O O O O O O O Si O Si Si O O O Si O O Si O Si O Si O O O O Si O O Si O Si O O O O Si O O Si O O Si Si O O Si Si O Si Si O O O Hf O Hf O Hf Hf Hf Hf Hf O O O O O Hf O O O O O O O Hf O Hf O Hf O Hf O O Hf O Hf O Hf O O O Hf O O O O Hf O O O O O Hf O Hf Hf O O O Hf O Hf O O O O Hf O Hf O O O O O O O Ta O O O O Sr O Sr Sr Sr Sr O Sr O Ta O", "tags": "0111011001111001111101001101100101010000011001100000110001111011000011011112221212222212111212112221222111221211112221221212112112111111222221211111111111111111111", "positions_angstrom": [[8.967, 6.445, 8.135], [0.745, 2.679, 15.902], [1.319, 4.38, 11.816], [5.031, 6.748, 9.706], [9.405, 0.626, 8.021], [2.657, 6.726, 17.876], [9.149, 4.714, 10.154], [9.169, 3.607, 6.266], [5.308, 5.463, 5.307], [2.446, 3.778, 12.86], [8.276, 8.248, 12.585], [7.594, 7.017, 11.788], [1.315, 5.944, 11.713], [7.286, 8.563, 7.899], [1.901, 3.538, 7.548], [0.778, 0.223, 12.088], [8.396, 0.515, 10.288], [2.027, 4.347, 8.956], [9.674, -0.02, 9.478], [2.812, 9.434, 9.612], [4.008, 9.13, 7.388], [3.623, 4.696, 9.044], [6.119, 5.39, 7.74], [0.86, 5.498, 8.808], [4.288, 10.464, 11.409], [7.47, 0.498, 12.645], [3.455, 10.267, 8.383], [8.12, 2.895, 11.807], [3.181, 9.286, 11.185], [6.698, 5.622, 6.188], [3.082, 10.198, 5.226], [9.957, 10.076, 12.833], [2.336, 0.606, 7.559], [8.405, 9.752, 13.229], [7.866, 4.524, 5.841], [1.38, 1.35, 13.005], [9.377, 0.523, 6.394], [7.292, 7.122, 5.832], [1.704, 3.716, 5.945], [3.676, 7.601, 5.092], [1.979, 0.696, 5.965], [1.814, 9.444, 12.039], [0.589, 6.418, 19.648], [3.804, 6.419, 7.272], [4.608, 0.813, 8.906], [3.976, 3.642, 12.273], [6.201, 1.717, 10.666], [8.884, 2.026, 5.942], [8.414, 7.812, 8.809], [9.402, 3.874, 7.851], [4.685, 5.792, 8.463], [0.396, 0.261, 5.817], [1.573, 3.634, 10.343], [4.283, 5.144, 11.682], [2.661, 4.949, 5.382], [9.754, 5.168, 8.756], [0.123, 4.007, 5.584], [10.354, 3.883, 12.39], [7.601, 1.418, 11.306], [4.941, 3.25, 13.446], [7.777, 7.307, 10.22], [7.172, 8.71, 6.265], [8.99, 4.287, 11.669], [3.892, 2.56, 11.028], [8.358, 9.813, 5.896], [4.127, 9.036, 5.771], [3.829, 6.07, 5.689], [2.122, 2.226, 5.389], [4.702, 6.63, 11.293], [4.682, 1.269, 10.499], [5.762, 9.239, 5.599], [9.593, 8.865, 9.237], [2.359, 4.113, 17.978], [7.445, 2.614, 18.084], [10.005, 6.125, 15.083], [4.075, 8.933, 22.103], [0.573, 5.051, 23.582], [2.322, 1.096, 23.206], [4.196, 7.874, 18.345], [7.57, 3.689, 22.113], [5.835, 5.254, 19.544], [2.323, 6.348, 23.211], [9.313, 5.099, 21.631], [7.575, 7.496, 23.637], [9.311, -0.152, 21.619], [0.573, 7.494, 23.633], [7.513, 1.221, 19.597], [0.572, 3.685, 22.108], [7.347, 4.708, 15.343], [4.071, 1.226, 19.749], [7.587, 9.186, 19.995], [5.826, 7.818, 21.822], [5.771, 3.959, 17.904], [2.322, 5.098, 21.627], [1.962, 1.609, 18.448], [3.969, 2.674, 18.214], [7.57, 2.244, 23.635], [7.572, 8.934, 22.103], [9.319, 2.572, 21.819], [9.354, 5.331, 19.536], [9.322, 7.818, 21.819], [0.571, 8.934, 22.104], [7.567, -0.198, 23.577], [2.789, 9.453, 17.739], [7.534, 7.871, 18.276], [0.418, 3.862, 19.862], [9.318, 1.098, 23.205], [5.821, 2.572, 21.821], [2.444, 0.009, 19.508], [5.824, 5.1, 21.629], [4.065, 9.189, 19.967], [8.984, 9.384, 17.826], [0.616, 3.019, 17.902], [9.669, 1.593, 18.323], [4.074, -0.201, 23.576], [2.324, 2.569, 21.816], [0.573, 2.242, 23.628], [9.191, -0.008, 19.486], [5.82, -0.151, 21.617], [4.073, 7.493, 23.633], [7.593, 3.922, 19.893], [2.323, 7.819, 21.819], [9.201, 6.644, 17.91], [5.824, 6.348, 23.215], [5.791, 6.632, 18.008], [2.289, 1.81, 14.942], [5.82, 1.094, 23.206], [5.92, 9.23, 18.058], [4.094, 3.942, 19.938], [0.564, -0.199, 23.576], [5.8, 0.128, 19.523], [9.161, 4.192, 17.624], [2.376, 5.46, 19.489], [4.422, 8.174, 16.123], [1.517, 0.205, 15.817], [0.585, 9.624, 19.808], [7.569, 5.052, 23.593], [9.321, 6.349, 23.215], [4.069, 2.241, 23.635], [4.073, 3.685, 22.11], [2.32, -0.154, 21.623], [5.674, 1.421, 17.902], [4.072, 5.051, 23.585], [4.146, 6.496, 19.902], [7.576, 6.473, 19.78], [3.649, 2.48, 16.195], [6.037, 6.967, 12.156], [8.658, 5.73, 16.197], [7.497, 7.234, 16.21], [3.691, 7.833, 11.641], [3.795, 0.084, 14.656], [8.122, 9.761, 14.762], [9.683, 0.554, 16.055], [8.26, 5.606, 12.311], [5.243, 5.78, 15.83], [0.631, 7.942, 17.696], [6.043, -0.156, 15.934], [7.057, 2.764, 14.211], [1.738, 8.09, 15.054], [0.416, 7.4, 13.26], [7.679, 1.838, 16.266], [2.911, 9.306, 15.714], [0.389, 0.435, 10.475]]}, "run_times": ["melt and quench of 2 cells with the learned potential PET-MAD, 64 runs (163 atoms): 2,571 to 5,003 s each on 4 vCPUs (AMD EPYC, Intel Xeon).", "r²SCAN relaxation, 128 runs (163 atoms): 130 to 856 s each on 16 vCPUs (AMD EPYC, Intel Xeon).", "HSE06 single point, 4 runs (163 atoms): 419 to 709 s each on 16 vCPUs (AMD EPYC, Intel Xeon)."]}